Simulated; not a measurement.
{"formula": "Fe2CoSi", "space_group": "F-43m", "property": "relaxed structure and ground state", "method": {"name": "OFR2", "program": "VASP 6.6.1", "in_general": "The crystal is relaxed with density functional theory in VASP, a plane-wave PAW code, using OFR2, a meta-GGA functional that takes the density's Laplacian in place of the orbitals' kinetic energy, with spin. DFT starts from a learned potential's guess (PET-MAD or PET-OMat) where that lies near the starting structure, and from the starting structure too where the guess goes far. A few collinear magnetic orders are tried wherever a moment survives, and the relaxation keeps the starting symmetry unless such an order lowers it. All this is at 0 K, for perfectly ordered crystals, without zero-point energy, spin–orbit coupling, a Hubbard U or long-range dispersion forces. VASP gives the energies, forces and stresses, and our own optimiser moves the atoms and the cell, with the stress corrected for the finite cutoff. In our tests 14 of 17 magnets with up to four atoms gave a result, for 4 to 38 core-hours each, and most larger ones hadn't after three hours on 16 CPUs. Its stress missed its energy's slope by enough to move the volumes of elemental H, Mn and Fe by 4 to 5%, and its forces on Zr were noisy by up to 0.08 eV/Å. Two elements that it doesn't take here converged in it to energies that seem too low by over 0.1 eV per atom, and a compound could do the same.", "caveats": ["In our tests this functional took one or more elements, which it isn't run on, to energies that seem too low by over 0.1 eV per atom. A compound could do the same."]}, "values": {"volume_Å3_per_atom": 10.65, "density_g_per_cm3": 7.74, "formation_energy_eV_per_atom": -0.369, "band_gap_eV": 0.0, "magnetic_order": "ferromagnetic", "net_spin_moment_μB_per_formula_unit": 5.0, "largest_atomic_spin_moment_μB": 2.67}, "structure": {"cell": {"a": 5.545}, "sites": [["Fe", "4a", 0, 0, 0], ["Fe", "4c", 0.25, 0.25, 0.25], ["Co", "4b", 0.5, 0.5, 0.5], ["Si", "4d", 0.75, 0.75, 0.75]], "relaxed_in": "OFR2", "starting_structure": "a calculated one from the Materials Project", "before_relaxation": {"space_group": "F-43m", "cell": {"a": 5.559}, "sites": [["Fe", "4a", 0, 0, 0], ["Fe", "4c", 0.25, 0.25, 0.25], ["Co", "4b", 0.5, 0.5, 0.5], ["Si", "4d", 0.75, 0.75, 0.75]]}}, "notes_on_the_results": {"notes": ["Relaxed Fe₂CoSi: space group F-43m, 4 atoms in the primitive cell, 10.65 Å³ per atom, 7.74 g/cm³", "Neighbours: Fe1 has 4 Si at 2.40 Å, 4 Fe at 2.40 Å and 6 Co at 2.77 Å. Fe2 has 4 Co at 2.40 Å, 4 Fe at 2.40 Å and 6 Si at 2.77 Å. Co has 10 Fe (4 at 2.40 and 6 at 2.77 Å) and 4 Si at 2.40 Å. Si has 10 Fe (4 at 2.40 and 6 at 2.77 Å) and 4 Co at 2.40 Å. The shortest Co–Co distance is 3.92 Å and Si–Si 3.92 Å.", "Formation energy: −0.369 eV per atom, from ferromagnetic bcc Fe (space group Im-3m), ferromagnetic hcp Co (space group P6_3/mmc) and Si (space group Fd-3m).", "Magnetism: ferromagnetic, with a net moment of 5.00 μB per formula unit (μ₀M = 1.368 T). The moments within atomic spheres, whose radii are about 0.4 of each atom's shortest bond and so grow with it, are Fe1 1.42, Fe2 2.67, Co 1.10, Si −0.03 μB.", "This is the lowest state found from 17 collinear starts. On the structure relaxed from parallel spins, rougher runs with fewer k-points give the states these energies in meV per Fe or Co atom, by the share of pairs that are opposed: parallel, 0; 1/4 of Fe1–Fe2 at 2.40 Å and 1/3 of Co–Fe1 at 2.77 Å, +117; 1/4 of Fe1–Fe2 at 2.40 Å and half of Co–Fe1 at 2.77 Å, +134; all of Fe1–Fe2 at 2.40 Å and all of Co–Fe1 at 2.77 Å (0.5 μB on Co), +305. With each relaxed and with the full k-points, the best other state of short period lies 132 meV per Fe or Co atom higher. An order that turns over less often, as with two layers up and two down, or unevenly, as with one spin in four, lies closer to parallel spins, at +117 meV per Fe or Co atom in the rougher runs, but isn't counted as the best other state. The list leaves out further states, from +182 up.", "Band gap (OFR2): none, so it is a metal. Its electrons could fill whole bands, but these overlap the next by at least 1.88 eV. The density of states at the Fermi level, averaged over about 0.1 eV, is 0.29 per eV per atom. Its spin polarisation is 95%, in favour of the majority spin. It is a half-metal: the minority spin has a gap of 0.13 eV, with the Fermi level 0.07 eV above the gap's lower edge. But the average reaches an edge of that gap, so the polarisation isn't a half-metal's 100% in the other spin, and the crystal may only be near one."]}, "run_times": {"this_calculation": ["The learned potential PET-OMat, first guess at the structure, which DFT may not use (4 atoms): 11 s on 4 vCPUs (AMD EPYC).", "VASP, OFR2 single point, 17 runs (light settings): from 42 s (4 atoms, 8×8×8 k-mesh) to 41 min (4 atoms, 8×8×8 k-mesh, spin-polarised) on 4 vCPUs, summing to 90 min.", "VASP, OFR2 single point, 3 runs (spin-polarised): from 5.1 min (8 atoms, 500 k-points) to 7.2 min (16 atoms, 128 k-points, light settings) on 16 vCPUs, summing to 19 min.", "The learned potential PET-OMat, finite-difference Hessian to precondition DFT's relaxation, 6 runs: from 9 s to 15 s (both of those: 4 atoms) on 4 vCPUs (AMD EPYC), summing to 70 s.", "VASP, OFR2 relaxation (4 atoms, 432 k-points, spin-polarised, 3 steps): 9.4 min on 4 vCPUs (Intel Xeon).", "VASP, OFR2 relaxation, 5 runs (spin-polarised, 3 steps): from 6.4 min (4 atoms, 14×14×14 k-mesh) to 17 min (8 atoms, 256 k-points) on 16 vCPUs (AMD EPYC), summing to 66 min.", "VASP, OFR2 single point with band energies (4 atoms, 14×14×14 k-mesh, bands at 113 k-points, spin-polarised): 4.2 min on 16 vCPUs (AMD EPYC).", "Together these used 31 vCPU-hours."]}}